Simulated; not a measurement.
{"film": "amorphous In–Ga oxide (In:Ga = 2:1)", "defect": "an oxygen vacancy", "method": "Plane-wave PAW DFT in VASP 6.6.1, with the potentials In_d, Ga_d_GW, Zn, O and H, at 450 eV, in a periodic amorphous cell of about 72 metal atoms, made self-consistent at the one k-point (¼, ¼, ¼). Each run begins with a rough one in PBEsol, which in a charged cell gives a BRMIX warning, as it starts from neutral atoms. Every run is a single point at a structure that r²SCAN relaxed in our DFT code, in a cell that a learned potential had quenched. A defect's structure is a minimum from a search about one site. It needn't be the lowest there, nor its charge the stable one. The cell has one defect for about 100 O, and a uniform background cancels any charge. Its O are matched to the perfect film's by the least movement, which also names any vacant site, and a distance from the defect is from the nearest of that site and its H. r²SCAN and LAK are meta-GGAs, and HSE06 is a screened hybrid. A shift is a core electron's binding energy, as XPS sees it, less its element's mean in the perfect cell. An initial-state shift has no hole, and is that of the depth of r²SCAN's 1s level, for the metals too. A shift with the hole comes from the cost in total energy of taking an electron from one atom's O 1s, In 3d, Ga 2p or Zn 2p shell and out of the cell, while the valence electrons relax, without spin, and the atoms and the other core electrons are held. That cost less the 1s level's depth is set against its mean over eight O, or two atoms of that metal, drawn at random from the perfect cell, and the difference is added to the initial-state shift. A defect's cell is aligned with the perfect one on the levels of the half of the atoms that lie furthest from the defect. The atoms described are any hydroxyl's O, the nearest metal to any H on metal and, where electrons are trapped, the nearby metal or pair of metals whose spheres gain most s electrons in r²SCAN. Beside an H, those must also match the metals that hold the electrons in our DFT code. If that leaves no O or no metal, the most changed one is added, which is that within 4 Å whose 1s level the defect moves most, up or down. In, Ga and Zn count as bonded to O within 2.65, 2.35 and 2.5 Å, and to H within 2.45, 2.2 and 2.25, and H to O within 1.3.", "film's_making": "The film is modelled by 8 cubic, periodic and stoichiometric cells of 180 atoms, with no surface and no hydrogen of their own. A learned potential cooled each from a melt, at 10 K/ps from 1,900 to 700 K, at no pressure. r²SCAN relaxed the cells to zero pressure, though a cube keeps a shear stress of about 1 GPa, and aged them: it put a vacancy (neutral, and +2) or a proton at each O, or a hydride beside each metal atom, relaxed, undid that and relaxed again, and kept any form that was over 0.04 eV lower with no O–O or metal–metal bond. A wider search can still find lower ones. A sputtered or ALD film isn't made so, and its structure may differ.", "known_errors": "An initial-state shift can have the wrong sign beside a defect: in our first 450 or so defects, r²SCAN's hole added 0.4 to 1.0 eV at a hydroxyl, and took 0.3 to 1.0 eV from a metal with trapped electrons, 0.2 ± 0.1 from a hydride's metal and 0.1 ± 0.2 from an O beside a vacancy. Beside a charged defect that was alone, with no free carriers, the shifts would be roughly 0.2 eV higher for each positive charge and lower for each negative one, which can be 100% of them, and that isn't added. The few drawn atoms leave the zero of the shifts with a hole unsure by about 0.04 eV, or 8% of a shift of 0.5 eV. In five defects' cells, a cutoff of 600 eV or four k-points moved r²SCAN's shifts by at most 0.01 eV, or 2% of their mean size. Between gases, such shifts were within about 5% of those of PySCF with all electrons, though each metal had only two or three gases. No larger cell was tried, and no second code has repeated a film.", "lab_check": "Against hydroxyls' measured O 1s shifts in eight crystalline hydroxides and oxyhydroxides, r²SCAN's were 14% (0.16 eV) off on average, mostly too small, which passes our bar of 25%. LAK's and HSE06's were 12% off. In amorphous InGaZnO₄, ZnGa₂O₄ and ZnAl₂O₄, seven separations of O 1s from a metal's line, less the same in that metal's own oxide, were 92% (0.23 eV) off in r²SCAN, which misses that bar, though the sources themselves scatter by 0.1 to 0.3 eV. The shifts of metal–metal bonds in GaSe and InSe had the right sign and were 33% too small, but are too few for a test. No shift at a vacancy or a hydride was checked.", "series": "XPS shifts: oxygen vacancies in amorphous In–Ga oxide (In:Ga = 2:1)", "cell": {"name": "cell 8, site 176", "atoms_with_no_defect": "In48 Ga24 O108", "side_Å": 13.11, "film's_density_g/cm³": 6.44}, "charge": "0", "metals_about_the_vacant_site_in_the_perfect_film": "In2Ga", "atoms_within_4_Å_of_the_defect_or_described_below,_by_their_numbers_in_this_cell,_xyz_in_Å": "the vacant site: 0.00 0.00 0.00; Ga 50: -0.78 -1.35 -0.01; In 15: 1.03 0.18 1.59; O 134: 0.06 -1.75 -1.63; In 19: 0.64 -0.01 -2.56; O 158: 2.61 1.24 0.15; O 155: -2.55 -1.45 -0.64; O 153: -0.97 1.44 -2.50; Ga 68: -1.68 1.70 1.92; O 87: -2.14 2.20 0.11; O 125: -0.40 -2.95 0.91; O 89: -0.47 0.73 3.08; O 119: -2.76 0.04 1.81; O 73: 2.06 -1.58 2.21; O 100: 1.55 2.04 -2.46; In 7: -3.58 0.24 -0.07; Ga 53: 2.18 2.80 -0.87; O 132: -0.17 3.06 2.15; O 159: 2.66 -0.36 -2.69; In 25: -1.02 3.44 -1.28; O 108: 2.83 -2.50 -0.71; In 23: 1.72 -3.32 0.86; In 26: 3.77 -0.54 -0.91; O 152: 2.23 1.37 3.02", "about_this_form": ["The perfect film here is a lower form of the cell, to which the search for this defect led, though the drawn atoms are the first form's."], "atoms": [{"line": "O 1s of atom 134", "is": "the most changed O within 4 Å", "neighbours_(and_how_many_O_each_metal_has)": "Ga at 1.86 Å (3 O), In at 2.06 Å (5 O), In at 2.11 Å (5 O)", "from_the_defect_Å": 2.39, "in_the_perfect_film": "Ga at 1.84 Å (4 O), In at 2.06 Å (5 O), In at 2.10 Å (6 O)", "moved_from_there_Å": 0.33, "initial-state_shift_in_r²SCAN_eV": -0.16, "of_which_the_change_from_the_perfect_film_eV": 0.34, "shift_with_the_hole_eV": {"r²SCAN": -0.26, "LAK": -0.29, "HSE06": -0.26}}, {"line": "In 3d of atom 15", "is": "a metal with a share of the trapped electrons", "neighbours": "O at 2.13, 2.19, 2.21 and 2.39 Å; nearest metal Ga at 2.86 Å", "from_the_defect_Å": 1.9, "in_the_perfect_film": "O at 2.08, 2.10, 2.12, 2.15 and 2.29 Å; nearest metal Ga at 3.17 Å", "moved_from_there_Å": 0.23, "s_electrons_gained_in_r²SCAN": 0.11, "initial-state_shift_in_r²SCAN_eV": 0.4, "of_which_the_change_from_the_perfect_film_eV": 0.31, "shift_with_the_hole_eV": {"r²SCAN": -0.13, "LAK": -0.14, "HSE06": -0.19}}, {"line": "Ga 2p of atom 50", "is": "a metal with a share of the trapped electrons", "neighbours": "O at 1.86, 1.88 and 1.89 Å; nearest metal In at 2.86 Å", "from_the_defect_Å": 1.56, "in_the_perfect_film": "O at 1.84, 1.84, 1.84 and 1.86 Å; nearest metal In at 2.99 Å", "moved_from_there_Å": 0.36, "s_electrons_gained_in_r²SCAN": 0.07, "initial-state_shift_in_r²SCAN_eV": 0.02, "of_which_the_change_from_the_perfect_film_eV": 0.32, "shift_with_the_hole_eV": {"r²SCAN": -0.55, "LAK": -0.61, "HSE06": -0.56}}], "other_atoms_within_4_Å": {"columns": "the atom (and its neighbours), its distance from the defect in Å, its initial-state shift in r²SCAN, and the change in that from the perfect film, in eV", "rows": ["In 19 (5 O, was 6 O) 2.64 -0.01 0.17", "O 158 (In3Ga) 2.89 0.47 0.00", "O 155 (In2Ga) 3.00 -0.12 -0.13", "O 153 (In4) 3.04 0.01 0.15", "Ga 68 (5 O) 3.07 0.11 -0.02", "O 87 (In3Ga) 3.07 0.09 0.14", "O 125 (InGa2) 3.11 0.22 -0.18", "O 89 (In3Ga) 3.20 -0.18 -0.10", "O 119 (InGa2) 3.30 -0.41 -0.05", "O 73 (In4) 3.41 0.07 -0.14", "O 100 (In3Ga) 3.55 -0.16 0.05", "In 7 (6 O) 3.59 -0.02 -0.09", "Ga 53 (5 O) 3.66 0.21 0.00", "O 132 (InGa2) 3.75 -0.31 -0.05", "O 159 (In4) 3.80 -0.52 0.04", "In 25 (6 O) 3.81 0.32 0.06", "O 108 (In3) 3.84 -0.90 -0.06", "In 23 (6 O) 3.84 0.12 -0.07", "In 26 (6 O) 3.92 -0.23 0.00", "O 152 (In4) 3.99 -0.08 -0.13"]}, "initial-state_shifts_in_r²SCAN_of_the_cell's_107_O": {"mean_change_from_the_perfect_film_of_the_14_within_4_Å_eV": -0.01, "greatest_eV": {"here": 0.73, "at_the_same_sites_in_the_perfect_film": 0.7}, "number_over_+0.8_eV": {"here": 0, "at_the_same_sites_in_the_perfect_film": 0}}, "mean_seconds_for_one_hole_on_16_vCPUs,_with_the_last_two_starting_from_r²SCAN's_orbitals": {"the start in PBEsol": 305, "r²SCAN": 515, "LAK": 588, "HSE06": 2750}, "run_times": ["r²SCAN ground state, with core levels and field gradients, in VASP, 2 runs (179 to 180 atoms): 682 to 912 s each on 16 vCPUs (AMD EPYC).", "single points with a core hole in r²SCAN, then LAK, then HSE06, in VASP, 3 runs (179 atoms): 3,660 to 4,802 s each on 16 vCPUs (AMD EPYC, Intel Xeon).", "LAK ground state, with core levels and field gradients, in VASP (179 atoms): 998 s on 16 vCPUs (AMD EPYC).", "HSE06 ground state, with core levels and field gradients, in VASP (179 atoms): 2,270 s on 16 vCPUs (Intel Xeon)."]}